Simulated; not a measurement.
{"formula": "LiI2Br", "space_group": "P1", "property": "effective masses", "method": {"name": "r²SCAN+rVV10 without spin–orbit coupling or phonons, as the bare bands' conductivity masses, averaged over each edge's carriers at 300 K", "program": "The DFT code and BoltzTraP2 26.3.1", "known_error": "In our tests against HSE06 with spin–orbit coupling, r²SCAN's mean masses were 8% off for the electrons of 12 semiconductors and 13% off for the holes of nine, which were mostly too light."}, "notes": ["A carrier's mass is the harmonic mean over directions.", "The distance to the next band is the least at one k-point, among the states within 0.1 eV of the edge.", "Spin–orbit coupling on its heavy atoms can change the masses markedly.", "Values are capped at 50 mₑ. A heavier mass is only rough, and the interpolation's noise can make it far too light.", "Coordinates of k are in the reciprocal axes of the conventional cell.", "The remaining notes are on the crystal's structure and ground state.", "The gap of a halide in r²SCAN+rVV10 is typically 25 to 35% too narrow, by our tests."], "caution": "Some of these results are doubtful; see the notes after them.", "structure": {"cell": {"a": 4.231, "b": 4.212, "c": 16.436, "alpha": 88.35, "beta": 88.61, "gamma": 62.57}, "sites": [["Li", "1a", 0, 0, 0], ["Li", "1a", 0.3475, 0.3721, 0.7938], ["I", "1a", 0.3043, 0.1486, 0.4402], ["I", "1a", 0.6039, -0.0923, 0.1383], ["I", "1a", 0.8959, 0.5827, 0.2886], ["I", "1a", 0.983, 0.4467, 0.5858], ["Br", "1a", 0.3372, 0.35, 0.9501], ["Br", "1a", 0.6913, 0.7139, 0.7582]], "relaxed_in": "r²SCAN+rVV10", "starting_structure": "a calculated one from the Alexandria database"}, "values": {"electron_mass_mₑ": 2.5, "electron_masses_by_direction_mₑ": {"at 10° from the normal to the ab plane": 1.3, "at 10° from [1−10]": 2.8, "at 3° from [110]": 21}, "electron_mass_within_layers_mₑ": 4.7, "electron_density_of_states_mass_mₑ": 6.5, "effective_density_of_conduction_states_at_300_K_per_cm3": 4.2e+20, "conduction_bottom_at": "Γ", "distance_to_the_next_conduction_band_eV": 0.47, "hole_mass_mₑ": 1.6, "hole_masses_by_direction_mₑ": {"at 5° from [110]": 0.99, "at 5° from [1−10]": 1.2, "normal to the ab plane": "over 50"}, "hole_mass_within_layers_mₑ": 1.1, "hole_density_of_states_mass_mₑ": 1.9, "effective_density_of_valence_states_at_300_K_per_cm3": 6.7e+19, "valence_top_at": "zone-boundary point k = (0, 0, 0.5)", "distance_to_the_next_valence_band_eV": 0.18}, "ground_state": {"method": "r²SCAN+rVV10", "program": "dft", "energy_above_hull_meV_per_atom": 52, "magnetic_order": "none"}, "notes_on_the_results": {"notes": ["The valence band comes within 0.02 eV of its top at Γ too.", "Holes, whose edge lies at the zone-boundary point k = (0, 0, 0.5): 0.99 mₑ at 5° from [110], 1.16 at 5° from [1−10] and 2700 normal to the ab plane, with a harmonic mean of 1.61. Within the layers the mass runs from 0.99 mₑ at 5° from [110] to 1.16 at 5° from [1−10], with a harmonic mean of 1.07. Their band comes within 0.02 eV of that edge at Γ, where the gap counts as direct. Their density-of-states mass, with all bands and valleys, is 1.92 mₑ. At the edge's own wavevector, the next band lies 0.21 eV lower. Among the states within 0.1 eV of the edge, that vertical distance falls to about 0.18 eV.", "With spin–orbit coupling the conduction bottom is at a point near k = (0.42, 0.44, 0.25), so the electrons' masses may differ from these.", "The remaining notes are on the crystal's structure and ground state.", "The crystal's relaxation moved far from the starting structure."]}, "run_times": {"this_property": ["r²SCAN+rVV10 single point with band energies, 5 runs (8 atoms, 48 k-points): from 13 s (bands at 122 k-points) to 27 s (bands at 320 k-points) on 16 vCPUs (Intel Xeon), summing to 96 s.", "r²SCAN+rVV10 single point with band energies (8 atoms, 48 k-points, bands at 1 k-point): 21 s on 4 vCPUs (Intel Xeon).", "BoltzTraP2, band interpolation and Boltzmann transport (8 atoms, 3 bands, 656 irreducible k-points): 8 s on 4 vCPUs (Intel Xeon).", "Together these used 28 vCPU-minutes."]}}